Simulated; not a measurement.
{"formula": "PdSnSe2", "space_group": "Pmn2_1", "property": "plasma frequency and Fermi velocity", "method": {"name": "r²SCAN", "program": "The DFT code and BoltzTraP2 26.3.1", "known_error": "In our tests on 28 metals, its plasma frequencies missed the measured ones by 13% in the median and were mostly too high, most of all in the magnets Fe and FeSn, at 1.7 and 2.6 times the measured."}, "notes": ["BoltzTraP2 interpolated the bands from 531 irreducible k-points. The sums over the Fermi surface are at 300 K, without spin–orbit coupling. The plasma frequency is Drude's, unscreened. All electrons are taken to have one mean free path λ, which isn't calculated. Correlations that make electrons heavier are left out."], "values": {"plasma_frequency_eV": 2.37, "rms_fermi_velocity_1e5_m_per_s": 4.48, "resistivity_times_mean_free_path_1e-16_ohm_m2": 40.6, "lowest_plasma_frequency_eV": 1.28, "highest_plasma_frequency_eV": 3.29, "resistivity_times_mean_free_path_along_best_axis_1e-16_ohm_m2": 22.5, "resistivity_times_mean_free_path_along_worst_axis_1e-16_ohm_m2": 121}, "structure": {"cell": {"a": 4.009, "b": 8.708, "c": 5.053}, "sites": [["Pd", "2a", 0, 0.1766, 0], ["Sn", "2a", 0, 0.709, 0.1707], ["Se", "2a", 0, 0.3969, 0.3156], ["Se", "2a", 0, 0.9325, 0.7632]], "relaxed_in": "r²SCAN", "starting_structure": "a calculated one from the Alexandria database"}, "ground_state": {"method": "r²SCAN", "program": "dft", "energy_above_hull_meV_per_atom": 39, "magnetic_order": "none"}, "notes_on_the_results": {"notes": ["The plasma frequency is 3.29 eV along a, 2.07 along c and 1.28 along b, with a root mean square of 2.37. On their own k-mesh, these sums have 0.24 states per eV and atom at the Fermi level.", "The resistivity times λ is 22.5 × 10⁻¹⁶ Ω m² along a, 47.4 along c and 121 along b, with a harmonic mean of 40.6."]}, "run_times": {"this_property": ["r²SCAN single point with band energies (8 atoms, 252 k-points, bands at 90 k-points): 30 s on 4 vCPUs (AMD EPYC).", "r²SCAN single point with band energies, 4 runs (8 atoms, 252 k-points): from 8 s (bands at 216 k-points) to 20 s (bands at 320 k-points) on 16 vCPUs (AMD EPYC), summing to 65 s.", "BoltzTraP2, band interpolation and Boltzmann transport, 3 runs (8 atoms, 4 bands): from 2 s (90 irreducible k-points) to 4 s (531 irreducible k-points) on 4 vCPUs (AMD EPYC), summing to 9 s.", "Together these used 20 vCPU-minutes."]}}